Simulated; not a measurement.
{"formula": "Fr2NaCoH6", "space_group": "P-3m1", "property": "relaxed structure and formation energy", "method": {"name": "r²SCAN", "program": "dft", "known_error": "On compounds other than oxides and halides in our tests, it missed measured formation enthalpies by 0.06 eV per atom and volumes by 1.6% on average."}, "notes": ["DFT took every step of the relaxation. No distortion of lower symmetry was looked for, except any that an order of spins or orbitals brings, so the crystal may be unstable against one.", "The values with spin–orbit coupling rest on a further run, with no atom moved. All the others leave it out.", "The hull is built from a list of measured and predicted phases of these elements, in the same method. Most of those were relaxed by a learned potential and then loosely by DFT, which in a few left the potential's cell as it was.", "The formation energy leaves out zero-point energy, which matters with so much hydrogen.", "Our list of phases has no other structure of this formula, so none was compared.", "Nearly all the compounds of Fr from which the hull is built are copies of like elements' compounds, so a missing competing phase is likelier than usual.", "Francium has no stable isotope, so this crystal is radioactive.", "The gap in r²SCAN is typically 20 to 30% too narrow, by our tests."], "structure": {"cell": {"a": 6.308, "c": 5.397}, "sites": [["Fr", "2d", "1/3", "2/3", 0.2793], ["Na", "1a", 0, 0, 0], ["Co", "1b", 0, 0, 0.5], ["H", "6i", 0.1189, 0.8811, 0.6624]], "relaxed_in": "r²SCAN", "before_relaxation": {"source": "a guess, made by putting other elements into another crystal's structure, with its cell estimated from like compounds, by learned potentials and a fit to DFT's volumes", "space_group": "P-3m1", "cell": {"a": 6.257, "c": 5.483}, "sites": [["Fr", "2d", "1/3", "2/3", 0.2888], ["Na", "1a", 0, 0, 0], ["Co", "1b", 0, 0, 0.5], ["H", "6i", 0.1208, 0.8792, 0.6623]]}}, "values": {"formation_energy_eV_per_atom": -0.268, "energy_above_hull_meV_per_atom": 0, "band_gap_eV": 2.26, "gap_is_direct": true, "least_direct_gap_eV": 2.26, "density_g_per_cm3": 4.77, "volume_Å3_per_atom": 18.6, "magnetic_order": "none", "formation_energy_with_spin_orbit_eV_per_atom": -0.27, "band_gap_with_spin_orbit_eV": 2.22, "least_direct_gap_with_spin_orbit_eV": 2.22, "dimensions_of_bonding": 3, "is_polar": false, "nearest_neighbours_Å": {"Co–H": 1.57, "Na–H": 2.24, "Fr–H": 3.12}, "neighbours": {"Fr": "9 H (3 at 3.12 and 6 at 3.21 Å)", "Na": "6 H at 2.24 Å", "Co": "6 H at 1.57 Å [CoH₆ octahedron]", "H": "1 Co at 1.57 Å, 1 Na at 2.24 Å and 3 Fr (1 at 3.12 and 2 at 3.21 Å)"}, "shortest_distances_of_other_pairs_Å": {"Na–Co": 2.7, "Fr–Co": 3.83, "Fr–Na": 3.94}, "lowest_mixture_of_other_formulas": [{"formula": "Fr3CoH6", "space_group": "Fm-3m", "share_of_atoms": 0.667, "formation_energy_eV_per_atom": -0.214, "structure_is_by_analogy": true}, {"formula": "Na3CoH6", "space_group": "Pnma", "share_of_atoms": 0.333, "formation_energy_eV_per_atom": -0.31, "structure_is_from": "OQMD"}], "energy_above_that_mixture_meV_per_atom": -22}, "notes_on_the_results": {"notes": ["Through its 6 H, Na shares faces with 2 Co. Through its 6 H, Co shares faces with 2 Na. That count leaves out Fr.", "The formation energy is relative to bcc Fr (a calculated form, as the solid has never been made), bcc Na, ferromagnetic fcc Co (lower in r²SCAN than its usual form) and H₂ molecules.", "The relaxed crystal is itself among the listed phases, one built by analogy with a form of Cs₂NaCoH₆.", "No moments survive from a start with parallel spins.", "The band gap is direct, at Γ. The valence bands are as high at A, to within 0.01 eV."]}, "run_times": {"relaxation_and_ground_state": ["r²SCAN single point, 3 runs (10 atoms): from 3 s (48 k-points) to 24 s (80 k-points, spin-polarised) on 4 vCPUs, summing to 32 s.", "r²SCAN relaxation (10 atoms, 80 k-points, 4 steps): 13 s on 4 vCPUs (AMD EPYC).", "r²SCAN single point with band energies, 2 runs (10 atoms, 80 k-points): 3 s (bands at 6 k-points) and 5 s (bands at 52 k-points) on 4 vCPUs (AMD EPYC).", "r²SCAN+SOC single point with band energies (10 atoms, 48 k-points, bands at 9 k-points): 17 s on 4 vCPUs (AMD EPYC).", "Together these used 4.7 vCPU-minutes."]}}